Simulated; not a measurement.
{"fragment": "HCHO", "formula": "CH2O", "covered_by": "(EtCp)*, 3 in the cell, or 1.9 a nm²", "abbreviations": {"EtCp": "ethylcyclopentadienyl, C7H9"}, "face": "Ir(111)", "about": "Part of a network of reactions for the thermal atomic layer deposition of Ir on itself. The slab was cut from the crystal at rev-vdW-DF2's lattice (a = 3.859 Å), and is 11.1 Å thick, with its lowest 67% of atoms held. In rev-vdW-DF2's tests of this slab with Cl, CO and an adatom, a finer k-mesh than the energies' moved an energy of adsorption by up to 0.02 eV (1.0%), a wider cell (where the site was the same) by 0.05 eV (2.3%), and more held layers by 0.06 eV (2.9%), where the percentages are of those energies' mean size.", "method": "Plane-wave PAW DFT in our DFT code. rev-vdW-DF2 made the structures and vibrations, from starts that learned potentials proposed, and r²SCAN+rVV10, optB88-vdW and RPBE are single points on those structures. optB88-vdW is close kin to rev-vdW-DF2, so their agreement shows little. RPBE has no dispersion, so it binds large fragments too weakly, to the slab and to each other. A star marks what is adsorbed. Energies are electronic, with no zero-point energy unless they say so. PET-MAD ran with D3 dispersion. The slab is Ir150, with its lowest 100 atoms held, in a cell of 1.61 nm² by 30 Å, with a dipole correction. Its k-mesh is 2×2 shifted for structures and 3×3 shifted for energies, which are extrapolated from a Gaussian smearing of 0.2 eV. Each energy had a search for lower electronic states. rev-vdW-DF2's also tested for a magnet, and the other methods have spin only where it found one. In a bond or a structure the slab's atoms are marked (s) and the layer's (l), and z is from the slab's highest atom under the layer alone. Atoms count as bonded within 1.22 times the sum of their covalent radii plus 0.1 Å, and hollows of different stacking aren't told apart. Wavenumbers are with the slab held still, so by the reduced mass the stretch of a bond to one of its atoms is too low, by up to about half where that atom is much the lighter. The layer is held still too, so the stretch of a heavy atom's bond to one of its light atoms can be several times too low. The layer's copies are spectators, and whatever the equation names is added to them. Every structure has that same count, which stay whole on the slab but are arranged anew, and its energy is taken against the layer alone, as its own search arranged it, which needn't be the lowest way. What is added can squeeze the spectators into the rest of a small cell, which can cost more than on a wide face at this coverage. Only a metal atom that is added, bare or in a complex, may bond to spectators, and not if one of its ligands is their like. Any other bond to one counts as another species, and so as another step. Whether such a layer would form, or last at a process's temperature, isn't tested here.", "the_layer_alone_in_rev-vdW-DF2": {"copies_by_their_bonds": {"C to 1 Ir (×5)": 3}}, "known_errors": ["Against 9 binding energies of H, O and small molecules on Ru, Rh and Ir, derived from measurements, the mean absolute error was 0.33 eV (29% of the mean size) in rev-vdW-DF2, 0.49 (43%) in r²SCAN+rVV10, 0.33 (29%) in optB88-vdW and 0.29 (25%) in RPBE. In rev-vdW-DF2, all of them were too strong. RPBE's error is mostly that of NH₃ and two alkanes, which it binds too weakly or not at all. In rev-vdW-DF2, 7 differences between them of over 0.2 eV (0.61 on average) were 25% off, and 100% had the right sign. So rev-vdW-DF2 missed our pass mark (0.2 eV and 25%, with differences under 50% off and 85% right in sign). Trends between faces are barely tested. No measured case had a halogen, a precursor or a large ligand, or was on Mo or a compound.", "That check is of clean faces. Among spectators only two values were checked, water's binding among O on Ru and CO's barrier to burning among O on Rh (with 0.44 of a layer, against the measured 0.5), and the mean absolute error was 0.18 eV (20% of the mean size) in rev-vdW-DF2, 0.33 (37%) in r²SCAN+rVV10, 0.18 (21%) in optB88-vdW and 0.27 (30%) in RPBE. These are too few for a pass.", "A lower arrangement may exist. A fragment that is no step's reactant has seldom had such a start.", "Of 161 random states and tops on covered faces, a search twice as long from another seed found one lower by over 0.1 eV for 29 (18%), by 1.12 eV at most, and only a higher one for 25. It found one for 1 of the 2 that had none.", "In 14 random cases with no spin in the narrower cells, VASP's r²SCAN+rVV10 gave the saddles' heights over their two ends within 0.008 eV of this program's on average (1.0% of their mean size), and 0.04 eV at worst."], "search": "The learned potential PET-MAD relaxed 73 starts, and then 32 changes to the lowest. Some were set aside, as it broke up (1 start). Another learned potential relaxed the lowest again. DFT relaxed 4 of the proposed structures.", "reaction": "HCHO(g) → HCHO*", "its_energy_eV": {"covered": {"rev-vdW-DF2": -1.01, "r²SCAN+rVV10": -1.26, "optB88-vdW": -0.99, "signs": "too near zero to tell"}, "clean": {"rev-vdW-DF2": -1.08, "r²SCAN+rVV10": -1.33, "optB88-vdW": -1.03, "RPBE": -0.27}}, "rise_from_the_clean_face_eV": {"rev-vdW-DF2": 0.07, "r²SCAN+rVV10": 0.07, "optB88-vdW": 0.05, "signs": "agree"}, "in_rev-vdW-DF2": {"bonded": "C to 1 Ir; O to 2 Ir", "bonded_on_the_clean_face": "C to 1 Ir; O to 2 Ir", "bonds_to_the_slab_Å": {"C1–Ir(s)": [2.1], "O4–Ir(s)": [2.22, 2.23]}, "own_bonds_Å": {"C1–H2": 1.1, "C1–H3": 1.1, "C1–O4": 1.42}, "bader_charge_e": -0.56, "bader_charges_e": {"C1": 0.35, "H2": 0.01, "H3": 0.01, "O4": -0.92}, "work_function_eV": {"the_layer_alone": 3.85, "with_it": 3.85}, "wavenumbers_cm-1": "154 237 306 378 551 726 880 1121 1134 1409 2900 2972", "to_the_nearest_spectators_Å": ["H2–H(l) 2.11", "O4–H(l) 2.53", "O4–H(l) 2.86"], "structure_Å": "C1 0.00 0.00 1.77; H2 0.85 0.32 2.39; H3 -0.95 0.25 2.27; O4 0.07 -1.40 1.53; Ir(s) 0.07 0.81 -0.16; Ir(s) -1.23 -1.58 -0.26; Ir(s) 1.42 -1.58 -0.22; H(l) 2.07 2.04 2.31; H(l) -1.56 -3.12 2.44; H(l) 1.33 -3.85 2.29"}, "notes": ["Some of the clean face's values are from a cell of another width."], "doubts": ["Some of these results are doubtful; see the notes after them."], "notes_on_the_results": {"doubts": ["In rev-vdW-DF2 1 of 3 starts of HCHO* on the clean face didn't stay as they were. The lowest of those became HCO* + H*, 0.55 eV below the given state, which may be short-lived."]}, "run_times": ["a search for a fragment's layers with the learned potential PET-MAD (262 atoms): 4,219 s on 16 vCPUs (AMD EPYC).", "anneals by molecular dynamics, and relaxations with a learned potential, and not DFT (198 atoms): 129 s on one shared H100.", "relaxations with a learned potential, and not DFT, 2 runs (198 to 202 atoms): 1 to 2 s each on one shared H100.", "rev-vdW-DF2 relaxation of a slab in our DFT code, 8 runs (198 to 202 atoms): 288 to 1,140 s each on 16 vCPUs (AMD EPYC, Intel Xeon).", "a run of our DFT code that needed more memory, 2 runs (198 atoms): 354 to 375 s each on 16 vCPUs (AMD EPYC).", "rev-vdW-DF2 single point on a slab in our DFT code, with a search for lower electronic states, 4 runs (198 to 202 atoms): 757 to 1,861 s each on 32 vCPUs (AMD EPYC, Intel Xeon).", "a search for a fragment's poses with the learned potential PET-MAD (154 atoms): 419 s on 16 vCPUs (AMD EPYC).", "a search for a fragment's poses among spectators with the learned potential PET-MAD (202 atoms): 968 s on 16 vCPUs (Intel Xeon).", "r²SCAN+rVV10 single point on a slab in our DFT code, with a search for lower electronic states (198 atoms): 1,107 s on 16 vCPUs (AMD EPYC).", "optB88-vdW single point on a slab in our DFT code, with a search for lower electronic states (198 atoms): 340 s on 16 vCPUs (AMD EPYC).", "RPBE single point on a slab in our DFT code, with a search for lower electronic states (198 atoms): 311 s on 16 vCPUs (AMD EPYC).", "rev-vdW-DF2 single point on a slab in our DFT code, with a search for lower electronic states (198 atoms): 130 s on 16 vCPUs (AMD EPYC).", "rev-vdW-DF2 force constants of an adsorbate by finite differences in our DFT code (202 atoms): 4,736 s on 16 vCPUs (Intel Xeon).", "r²SCAN+rVV10 single point on a slab in our DFT code, with a search for lower electronic states (202 atoms): 380 s on 32 vCPUs (AMD EPYC).", "optB88-vdW single point on a slab in our DFT code, with a search for lower electronic states (202 atoms): 174 s on 32 vCPUs (AMD EPYC).", "RPBE single point on a slab in our DFT code, with a search for lower electronic states (202 atoms): 361 s on 32 vCPUs (Intel Xeon)."]}